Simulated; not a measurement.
{"formula": "La2Pt4InSn", "space_group": "P-3m1", "property": "Mössbauer parameters", "of": {"nucleus": "119Sn"}, "method": {"name": "r²SCAN", "program": "dft", "known_error": "In our tests its isomer shifts missed 27 measured ones by 0.12 mm/s on average, and its splittings were typically a quarter off, and too large for tin(II)."}, "notes": ["The parameters are for atoms at rest. Velocities are for the γ ray of 23.87 keV. The splitting has the sign of eQVzz, for the excited level's tabulated quadrupole moment Q of −132 mb (Stone, IAEA, INDC(NDS)-0833, 2021).", "The isomer shift is against CaSnO₃ or SnO₂, from the density at the nucleus by a straight line that is fitted to the measured shifts of 27 sites. How well it ranks similar crystals hasn't been tested.", "Spin–orbit coupling is left out, which can move the gradients at and beside Pt, In and Sn. In our tests it moved some heavy elements' by next to nothing, and Bi's in Bi₂Se₃ by over half."], "values": {"sites": {"Sn": {"isomer_shift_mm_per_s": 1.58, "quadrupole_splitting_mm_per_s": -0.79, "Vzz_1e21_V_per_m2": 9.52, "asymmetry": 0, "Vzz_axis": "along c"}}}, "structure": {"cell": {"a": 4.617, "c": 9.564}, "sites": [["La", "2d", "1/3", "2/3", 0.249], ["Pt", "2d", "1/3", "2/3", 0.5796], ["Pt", "2d", "1/3", "2/3", 0.9194], ["In", "1a", 0, 0, 0], ["Sn", "1b", 0, 0, 0.5]], "relaxed_in": "r²SCAN", "starting_structure": "a calculated one from the Open Quantum Materials Database"}, "ground_state": {"method": "r²SCAN", "program": "dft", "energy_above_hull_meV_per_atom": 32, "magnetic_order": "none"}, "notes_on_the_results": {"notes": ["By Löwdin's projections, Sn's valence shell holds 1.39 s and 2.81 p electrons, of which the p orbital along the axis of Vzz holds 0.89 electrons, and the two across it 0.96 each on average. These counts move charge from anions to cations, so they compare only between sites with like neighbours, and to about 0.03 electron. In our tests an imbalance of under 0.2 electron followed the gradient poorly. In a few test crystals an s electron was worth about +3.6 mm/s of shift, and a p electron −0.4."]}, "run_times": {"this_property": ["r²SCAN single point with electric field gradients, 2 runs (8 atoms): 9 s (1,125 k-points) and 17 s (2,916 k-points) on 16 vCPUs (AMD EPYC).", "r²SCAN single point (8 atoms, 576 k-points): 21 s on 4 vCPUs (AMD EPYC).", "Together these used 8.3 vCPU-minutes."]}}